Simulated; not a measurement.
{"formula": "In3AlSb4", "space_group": "I-42m", "property": "point defect", "of": {"defect": "interstitial H"}, "method": {"name": "HSE06 supercell at one k-point, with the atoms held where r²SCAN+rVV10 left them after a search in PBEsol, and corrected for its size", "program": "VASP 6.6.1, with our DFT code for the band gap and the permittivities, our DFT code for the step to the valence-band top, and pydefect 0.10.1 for the correction", "known_error": "Hydrogen's levels were 0.09 eV from measured ones on average in eight semiconductors. Any check of this hybrid's levels against measurement, here or in the notes, used r²SCAN's step from the supercell's highest filled level to the valence-band top. None was repeated with the hybrid's own step, which is used here. That step is calculated in our DFT code, and is taken to be the same in VASP."}, "notes": ["Charges from +1 to −1 were calculated, in a supercell of 48 atoms whose images lie 12.0 Å apart. There, at one mean-value k-point, away from Γ, VASP relaxed eleven defect structures with PBEsol, and then, with r²SCAN+rVV10, the best at each charge that the defect held. A relaxation stops, often at its first step in the second functional, once it is predicted to gain under 4 meV more in the first or 8 meV in the second, and that gain is counted. One that runs out of steps may have up to 50 meV left. The size correction (after Kumagai and Oba) uses a static permittivity of 15.1 to 15.2 by axis.", "Only its likeliest places were calculated, so a lower one may have been missed. Only the nearest neighbours are listed, so longer bonds may be left out.", "The remaining notes are on the crystal's structure and ground state.", "Without spin–orbit coupling, a narrow gap in r²SCAN+rVV10 of a compound of Sb, Te, Hg or Tl can be too wide as well as too narrow.", "With spin–orbit coupling a gap in r²SCAN+rVV10 is usually too narrow, so it needn't be nearer the real one than the gap without."], "structure": {"cell": {"a": 6.425, "c": 12.845}, "sites": [["In", "2a", 0, 0, 0], ["In", "4d", 0, 0.5, 0.25], ["Al", "2b", 0, 0, 0.5], ["Sb", "8i", 0.2395, 0.2395, 0.3792]], "relaxed_in": "r²SCAN+rVV10", "starting_structure": "a guess, made by putting other elements into another crystal's structure, and relaxing or resizing it with learned potentials"}, "values": {"host_band_gap_eV": 0.83, "stable_charges": [1, -1], "transition_levels": [{"charges": "+1/-1", "above_valence_band_eV": 0.53, "below_conduction_band_eV": 0.3}]}, "ground_state": {"method": "r²SCAN+rVV10", "program": "our DFT code", "energy_above_hull_meV_per_atom": 1, "magnetic_order": "none"}, "notes_on_the_results": {"notes": ["VASP then ran HSE06 on three of the defect's structures and on the perfect cell, with the atoms held. Those are the states that were stable in r²SCAN or might become so, and the hybrid hasn't tested any other charge. The valence-band top is the perfect cell's highest level, moved by HSE06's own step from its k-point to the true top, and the gap of 0.8 eV is HSE06's by our DFT code. These values leave out spin–orbit coupling, which narrows the ground state's gap by 0.22 eV. The step from the perfect cell's highest filled level to the valence-band top is 0.19 eV, by two HSE06 runs in our DFT code on r²SCAN+rVV10's structures: the perfect supercell at its one k-point, and the crystal's own cell on a k-mesh. Having only one k-point shifts that level, usually downwards through the exact exchange, and counting the step from it cancels that error.", "As the Fermi level rises through the gap, the defect's charge goes from +1 to −1. (+1/−1) lies 0.53 eV above the valence-band top and 0.30 eV below the conduction-band bottom. It takes more than one electron at once (negative U), and there the charge 0 lies 0.30 eV higher by a hydrogen-like estimate.", "Counting from the valence-band top, the study from r²SCAN+rVV10's energies, in the same gap, has (+1/−1) at 0.38 eV.", "At a charge of +1, it has 1 Sb at 1.71 Å and 1 In at 1.99 Å. At a charge of −1, it has 1 Al at 1.63 Å, and one Al atom has moved 0.9 Å towards it."]}, "run_times": {"this_property": ["Our DFT code, r²SCAN single point, 2 runs (8 atoms): 7 s (32 k-points) and 11 s (147 k-points) on 4 vCPUs (AMD EPYC).", "Our DFT code, r²SCAN single point with band energies, 3 runs (8 atoms): from 11 s (5×5×5 k-mesh, bands at 3 k-points) to 20 s (5×5×5 k-mesh, bands at 61 k-points) on 4 vCPUs, summing to 48 s.", "Our DFT code, HSE06 single point with band energies (8 atoms, 75 k-points, bands at 1 k-point): 52 s on 16 vCPUs (AMD EPYC).", "Our DFT code, r²SCAN DFPT Γ-point phonons, permittivity and Born charges with their ground state (8 atoms, 147 k-points, further k-points of its own for the field's response): 71 s on 16 vCPUs (AMD EPYC).", "pydefect, finite-size charge corrections, 13 runs: 2 to 3 s each on 4 vCPUs (AMD EPYC), summing to 32 s.", "Our DFT code, HSE06 single point of the perfect supercell for the step to the valence-band top (48 atoms, 1 k-point): 73 s on 16 vCPUs (Intel Xeon).", "Our DFT code, HSE06 single point with band edges for the step to the valence-band top (8 atoms, 100 k-points): 1.7 min on 16 vCPUs (Intel Xeon).", "Its runs, timed or not, include those on the perfect crystal, and the semilocal search for the defect's structures."]}}